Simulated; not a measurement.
{"formula": "Fe3NbV2(PO4)6", "space_group": "R3", "property": "band gap and magnetic moments under pressure", "method": {"name": "r²SCAN+U (U = 2.5 eV on Fe and 1 eV on V), from cells of slightly less and more volume with the shape and atoms relaxed, at 0 K", "program": "dft", "known_error": "In our tests of r²SCAN on nine mostly stiff crystals without moments, the gap's dE/d ln V was on average 1.0 eV from the measured one and its dE/dP 7 meV per GPa, though a soft crystal's error per GPa can be many times that, and those tests say nothing of a magnet's slopes."}, "notes": ["The remaining notes are on the crystal's structure and ground state.", "In our tests on oxides, the gap in r²SCAN with a U missed measured ones by 0.5 eV on average, and was about as often too wide as too narrow.", "r²SCAN+U can choose the wrong magnetic order, or give one to a crystal that really has none."], "values": {"gap_slope_with_pressure_meV_per_GPa": -16.7, "gap_slope_with_log_volume_eV": 2.28, "least_direct_gap_slope_with_log_volume_eV": 2.19, "log_moment_slope_with_log_volume": 0.17, "hydrostatic_bulk_modulus_GPa": 136}, "structure": {"cell": {"a": 8.615, "c": 20.701}, "sites": [["Fe", "3a", 0, 0, 0], ["Fe", "3a", 0, 0, 0.2115], ["Fe", "3a", 0, 0, 0.4976], ["Nb", "3a", 0, 0, 0.7111], ["V", "3a", 0, 0, 0.3555], ["V", "3a", 0, 0, 0.8568], ["P", "9b", -0.0002, 0.2982, 0.6019], ["P", "9b", 0.0039, 0.7107, 0.1051], ["O", "9b", 0.0114, 0.1944, 0.6626], ["O", "9b", 0.0113, 0.8305, 0.7774], ["O", "9b", 0.0219, 0.1866, 0.2808], ["O", "9b", 0.1359, 0.6664, 0.8332], ["O", "9b", 0.1393, 0.4662, 0.2095], ["O", "9b", 0.1447, 0.6795, 0.7111], ["O", "9b", 0.1659, 0.4854, 0.5973], ["O", "9b", 0.1685, 0.6872, 0.0968]], "relaxed_in": "r²SCAN+U (U = 2.5 eV on Fe and 1 eV on V)", "starting_structure": "a calculated one from the Alexandria database"}, "ground_state": {"method": "r²SCAN+U", "program": "dft", "energy_above_hull_meV_per_atom": 59, "band_gap_eV": 0.8, "magnetic_order": "ferrimagnetic"}, "notes_on_the_results": {"notes": ["With 2% less and more volume (steps of 0.02 in ln V), and the shape and atoms relaxed, in the same magnetic order, the pressure changes by +2.83 and −2.61 GPa, which is a bulk modulus of 136 GPa. Each 1% of volume changes a by 0.27% and c by 0.47%.", "The r²SCAN+U gap changes by −44 meV when squeezed and by +47 meV when stretched, so dE/d ln V is 2.28 eV and dE/dP is −16.7 meV per GPa.", "The least direct gap changes by −42 meV when squeezed and by +45 meV when stretched, so its dE/d ln V is 2.19 eV and its dE/dP is −16.1 meV per GPa.", "The integral of the spin density's size, which is 0.57 μB per atom, changes by −0.35% when squeezed and by +0.32% when stretched, so d ln m/d ln V is 0.17. The net moment doesn't change."]}, "run_times": {"this_property": ["r²SCAN+U relaxation in a fixed cell, 5 runs (36 atoms, 98 k-points, spin-polarised): from 34 s (1 step) to 1.9 min (6 steps) on 16 vCPUs (AMD EPYC), summing to 7.5 min.", "r²SCAN+U single point with band energies, 3 runs (36 atoms, 98 k-points, spin-polarised): from 46 s to 57 s (both of those: bands at 31 k-points) on 16 vCPUs (AMD EPYC), summing to 2.6 min.", "Together these used 2.7 vCPU-hours."]}}